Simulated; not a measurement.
{"material": "amorphous Al₀.₆Si₀.₄O₁.₇ on InAs", "family": "amorphous insulators on silicon, germanium and other cubic channels", "design": {"channel": "InAs", "host": "Al", "guest": "Si", "share": 0.4, "nitrogen": 0}, "what": "one cell of amorphous Al₀.₆Si₀.₄O₁.₇", "formula": "Al26O73Si17", "method": "Quenched from the melt with the learned potential PET-MAD, which also gave the vibrations, and relaxed with its cell in r²SCAN (our DFT code). The gap with vibrations is from one snapshot, so its difference from the gap at rest is noisy. A gap is at Γ. It passes over one filled level for every 20 anions, and up to as many empty ones that are spread over fewer than ten atoms. The optical permittivity is from r²SCAN in VASP.", "check_against_measurements": {"summary": "This method failed its check, against internal photoemission from one group on 12 channels and photoemission from seven groups on silicon. Between channels, a change in the insulator's conduction edge over the channel's valence edge was 0.68 eV off (root mean square), where 0.5 was allowed and predicting no change gives 0.70. A change of insulator was 0.69 eV off for electrons, against 0.64, and 0.87 for holes, against 0.92. Without silica, both were about twice as far off as predicting no change. Against internal photoemission, the conduction edges of insulators other than silica lay 0.5 eV too low on silicon, on average, and 0.5 eV too high on germanium. Barriers for holes were 0.7 eV too high on average, and Al₂O₃'s and HfO₂'s on silicon 0.9 to 2.3 eV too high. Nine of the alloy channels weren't compared, SiGe among them. The channel's gap, which the barrier for electrons subtracts, is unchecked, as are the density, the permittivity and the bonds.", "properties": {}}, "caveats": ["By our own rule, a cell is partly crystallised if its cations' strongest Bragg peak is over half a perfect crystal's. Glassy ones have 0.15 to 0.4 of it, and some lie between.", "The hybrid's gaps of these glasses can miss those of real films by about 2 eV either way. Silica's is 9.9 eV against a measured 8.9 (Afanas'ev and Stesmans, 2000)."], "quench_ps": 14.1, "partly_crystallised": false, "density_g_cm3": 2.431, "optical_permittivity_zz": 2.325, "gap_ev": {"r2scan": 4.564, "hse06": 5.659, "dielectric_dependent_pbe0": 8.269, "dielectric_dependent_pbe0_with_vibrations": 7.881}, "cations": {"Al": {"anions_around": 4.154, "median_bond_angstrom": 1.777}, "Si": {"anions_around": 4.0, "median_bond_angstrom": 1.615}}, "largest_force_left_ev_angstrom": 0.048, "structure_from_learned_potential": {"lattice_angstrom": [[11.684, 0.0, 0.0], [0.0, 11.684, 0.0], [0.0, 0.0, 11.684]], "sites_fractional": [["O", 0.4126, 0.7819, 0.0888], ["O", 0.0151, 0.1085, 0.7729], ["O", 0.0263, 0.9696, 0.0886], ["O", 0.5939, 0.3012, 0.0518], ["Al", 0.2733, 0.2811, 0.6086], ["O", 0.804, 0.1305, 0.7197], ["O", 0.2283, 0.0712, 0.9352], ["Al", 0.047, 0.4204, 0.1815], ["Si", 0.1022, 0.0696, 0.6728], ["Al", 0.6837, 0.9328, 0.4844], ["O", 0.378, 0.2425, 0.1133], ["Al", 0.1028, 0.0235, 0.4354], ["Al", 0.1461, 0.7756, 0.3584], ["O", 0.425, 0.0337, 0.7415], ["Al", 0.8627, 0.7908, 0.6089], ["O", 0.8522, 0.2577, 0.4171], ["Al", 0.8929, 0.0387, 0.0325], ["Si", 0.9296, 0.6504, 0.2743], ["Al", 0.1452, 0.8343, 0.8006], ["Al", 0.6941, 0.5408, 0.6185], ["O", 0.4359, 0.8271, 0.66], ["O", 0.0704, 0.9146, 0.3308], ["O", 0.8158, 0.8529, 0.7464], ["O", 0.8052, 0.6281, 0.3307], ["Al", 0.7474, 0.9997, 0.7539], ["Si", 0.1247, 0.7019, 0.5971], ["O", 0.5612, 0.2274, 0.6793], ["O", 0.6274, 0.7969, 0.4187], ["O", 0.8219, 0.9448, 0.1485], ["O", 0.3911, 0.1989, 0.5304], ["O", 0.2805, 0.363, 0.9448], ["Al", 0.2935, 0.9976, 0.8284], ["O", 0.9877, 0.156, 0.0094], ["Si", 0.5419, 0.4637, 0.4121], ["Si", 0.4845, 0.9496, 0.6357], ["O", 0.5042, 0.3857, 0.5225], ["Si", 0.381, 0.3577, 0.8539], ["Si", 0.8815, 0.8412, 0.8747], ["O", 0.0668, 0.3608, 0.0361], ["O", 0.1785, 0.9652, 0.7315], ["O", 0.8201, 0.8938, 0.5108], ["O", 0.2498, 0.0211, 0.4572], ["O", 0.6164, 0.1944, 0.465], ["O", 0.2026, 0.7237, 0.7156], ["O", 0.9826, 0.3031, 0.2421], ["Al", 0.7584, 0.0625, 0.2299], ["Si", 0.129, 0.4762, 0.4845], ["O", 0.9564, 0.2779, 0.6348], ["O", 0.9186, 0.2937, 0.8524], ["O", 0.4182, 0.632, 0.7959], ["O", 0.7502, 0.1105, 0.059], ["O", 0.2933, 0.8481, 0.8591], ["Si", 0.3501, 0.8491, 0.192], ["Al", 0.7785, 0.804, 0.1018], ["O", 0.7712, 0.6717, 0.5766], ["O", 0.6293, 0.5584, 0.748], ["Si", 0.9577, 0.2052, 0.3318], ["O", 0.8317, 0.7575, 0.9698], ["O", 0.462, 0.8748, 0.2796], ["O", 0.906, 0.7693, 0.1945], ["O", 0.5188, 0.0839, 0.0498], ["Al", 0.7249, 0.2614, 0.1018], ["Al", 0.8956, 0.3615, 0.531], ["O", 0.9783, 0.5485, 0.1959], ["Al", 0.6402, 0.0198, 0.9908], ["O", 0.038, 0.0117, 0.5678], ["O", 0.2193, 0.3735, 0.5087], ["O", 0.6303, 0.0506, 0.8441], ["O", 0.7684, 0.4245, 0.5702], ["O", 0.4507, 0.2274, 0.8942], ["O", 0.2109, 0.4126, 0.1909], ["O", 0.9017, 0.0838, 0.2757], ["O", 0.7097, 0.2049, 0.2427], ["O", 0.1238, 0.5648, 0.5911], ["Al", 0.5494, 0.7577, 0.0442], ["Al", 0.2899, 0.4773, 0.3015], ["Al", 0.5246, 0.1434, 0.7897], ["Si", 0.4887, 0.2178, 0.0349], ["O", 0.6288, 0.9608, 0.6324], ["O", 0.3921, 0.1268, 0.3188], ["Al", 0.9676, 0.9164, 0.2199], ["Si", 0.5946, 0.8505, 0.2924], ["O", 0.4848, 0.4437, 0.8787], ["Al", 0.2275, 0.3125, 0.0735], ["O", 0.003, 0.7548, 0.6338], ["Al", 0.1253, 0.0769, 0.0406], ["O", 0.1906, 0.7709, 0.4996], ["O", 0.1855, 0.1748, 0.1382], ["O", 0.1878, 0.5443, 0.3776], ["Al", 0.7137, 0.6686, 0.4359], ["Si", 0.3689, 0.0817, 0.4451], ["O", 0.0169, 0.829, 0.8666], ["Al", 0.3201, 0.117, 0.1895], ["O", 0.1958, 0.1664, 0.6528], ["O", 0.0017, 0.4342, 0.4574], ["O", 0.2994, 0.9734, 0.1563], ["O", 0.6037, 0.5722, 0.4799], ["O", 0.0212, 0.695, 0.3643], ["O", 0.841, 0.9742, 0.9066], ["O", 0.4312, 0.4915, 0.3337], ["Si", 0.9183, 0.2053, 0.7426], ["O", 0.6434, 0.8744, 0.0147], ["O", 0.8438, 0.332, 0.0565], ["O", 0.6468, 0.7687, 0.1899], ["Al", 0.7048, 0.2754, 0.3759], ["Si", 0.5314, 0.5718, 0.8446], ["Al", 0.3503, 0.75, 0.7542], ["O", 0.2554, 0.7733, 0.2564], ["O", 0.0702, 0.1614, 0.3922], ["O", 0.6392, 0.4018, 0.3387], ["Si", 0.5264, 0.2525, 0.5507], ["O", 0.5746, 0.6427, 0.957], ["O", 0.4655, 0.996, 0.5054], ["O", 0.3449, 0.3386, 0.7248], ["O", 0.6678, 0.9731, 0.3223], ["Si", 0.9544, 0.2924, 0.9854]]}, "structure_after_r2scan": {"lattice_angstrom": [[11.45, -0.051, 0.032], [-0.051, 11.862, -0.203], [0.032, -0.203, 11.809]], "sites_fractional": [["O", 0.4053, 0.7867, 0.0837], ["O", 0.0139, 0.1085, 0.7701], ["O", 0.03, 0.9672, 0.0868], ["O", 0.5963, 0.2981, 0.0553], ["Al", 0.2715, 0.2804, 0.6128], ["O", 0.7998, 0.1296, 0.7224], ["O", 0.2319, 0.0759, 0.9349], ["Al", 0.0478, 0.4194, 0.1837], ["Si", 0.1014, 0.0681, 0.6696], ["Al", 0.6845, 0.9304, 0.4811], ["O", 0.3788, 0.2418, 0.1161], ["Al", 0.0989, 0.0275, 0.4318], ["Al", 0.1426, 0.782, 0.3567], ["O", 0.425, 0.0374, 0.737], ["Al", 0.8651, 0.7935, 0.6055], ["O", 0.8516, 0.2568, 0.4205], ["Al", 0.8941, 0.0353, 0.0366], ["Si", 0.926, 0.65, 0.2667], ["Al", 0.1468, 0.8374, 0.792], ["Al", 0.6965, 0.5464, 0.6189], ["O", 0.4402, 0.8302, 0.6555], ["O", 0.064, 0.9156, 0.3294], ["O", 0.8156, 0.8565, 0.7427], ["O", 0.799, 0.6327, 0.3251], ["Al", 0.7461, 0.999, 0.7516], ["Si", 0.1301, 0.7042, 0.5917], ["O", 0.5617, 0.2291, 0.6818], ["O", 0.6233, 0.7955, 0.4144], ["O", 0.8242, 0.941, 0.1495], ["O", 0.3903, 0.199, 0.5321], ["O", 0.2864, 0.3625, 0.953], ["Al", 0.2941, 0.0018, 0.8256], ["O", 0.9897, 0.1502, 0.0102], ["Si", 0.5432, 0.4592, 0.4193], ["Si", 0.484, 0.9528, 0.6316], ["O", 0.5058, 0.3843, 0.5281], ["Si", 0.3837, 0.3582, 0.8573], ["Si", 0.8804, 0.8441, 0.8706], ["O", 0.0691, 0.3537, 0.0407], ["O", 0.1781, 0.9677, 0.728], ["O", 0.8214, 0.8891, 0.5075], ["O", 0.2491, 0.0209, 0.4495], ["O", 0.6168, 0.1934, 0.4685], ["O", 0.2102, 0.7294, 0.7072], ["O", 0.9872, 0.3076, 0.2508], ["Al", 0.7578, 0.0597, 0.2309], ["Si", 0.1284, 0.4724, 0.491], ["O", 0.9516, 0.2781, 0.6421], ["O", 0.9179, 0.2879, 0.8599], ["O", 0.4222, 0.6412, 0.7994], ["O", 0.7488, 0.104, 0.0647], ["O", 0.2961, 0.8561, 0.853], ["Si", 0.3454, 0.8542, 0.189], ["Al", 0.7764, 0.8032, 0.0953], ["O", 0.773, 0.6741, 0.5736], ["O", 0.6336, 0.5668, 0.749], ["Si", 0.9593, 0.2087, 0.3329], ["O", 0.8293, 0.7608, 0.9617], ["O", 0.4593, 0.8768, 0.277], ["O", 0.9057, 0.7632, 0.1845], ["O", 0.5143, 0.0843, 0.043], ["Al", 0.7238, 0.2537, 0.1103], ["Al", 0.8918, 0.3572, 0.539], ["O", 0.9739, 0.5442, 0.1922], ["Al", 0.6385, 0.0174, 0.9885], ["O", 0.0361, 0.0111, 0.5637], ["O", 0.2198, 0.3742, 0.5195], ["O", 0.6283, 0.0478, 0.8439], ["O", 0.7661, 0.426, 0.5767], ["O", 0.4555, 0.2313, 0.8941], ["O", 0.2129, 0.411, 0.1915], ["O", 0.9023, 0.0926, 0.2699], ["O", 0.702, 0.1982, 0.2467], ["O", 0.1248, 0.5695, 0.5905], ["Al", 0.5452, 0.7599, 0.0436], ["Al", 0.2896, 0.471, 0.305], ["Al", 0.5284, 0.145, 0.7889], ["Si", 0.4883, 0.2168, 0.0333], ["O", 0.631, 0.9635, 0.6285], ["O", 0.3967, 0.1282, 0.32], ["Al", 0.9713, 0.9065, 0.211], ["Si", 0.5931, 0.8484, 0.2902], ["O", 0.4864, 0.4495, 0.8745], ["Al", 0.2292, 0.3086, 0.0763], ["O", 0.0082, 0.7609, 0.631], ["Al", 0.1295, 0.0745, 0.0423], ["O", 0.1942, 0.768, 0.4923], ["O", 0.1853, 0.174, 0.1419], ["O", 0.1826, 0.5324, 0.3807], ["Al", 0.7107, 0.6697, 0.4358], ["Si", 0.3704, 0.0831, 0.4436], ["O", 0.0184, 0.833, 0.862], ["Al", 0.3221, 0.1191, 0.1922], ["O", 0.1953, 0.1641, 0.6492], ["O", 0.9985, 0.4301, 0.469], ["O", 0.297, 0.9773, 0.157], ["O", 0.6035, 0.5713, 0.4836], ["O", 0.0198, 0.6966, 0.3556], ["O", 0.8394, 0.974, 0.9088], ["O", 0.4314, 0.4853, 0.3417], ["Si", 0.9162, 0.2043, 0.7461], ["O", 0.6391, 0.8757, 0.0151], ["O", 0.8454, 0.3221, 0.0664], ["O", 0.6437, 0.7688, 0.1844], ["Al", 0.7032, 0.2711, 0.3781], ["Si", 0.5339, 0.5765, 0.8457], ["Al", 0.3575, 0.7555, 0.7521], ["O", 0.2487, 0.7798, 0.2512], ["O", 0.0709, 0.164, 0.3951], ["O", 0.642, 0.3972, 0.3455], ["Si", 0.5274, 0.2533, 0.5551], ["O", 0.5767, 0.643, 0.9614], ["O", 0.4656, 0.9977, 0.5039], ["O", 0.3416, 0.3362, 0.7312], ["O", 0.6701, 0.9686, 0.3235], ["Si", 0.9551, 0.2839, 0.9908]]}, "run_times": ["r²SCAN and HSE06 on the channel's crystal in our DFT code (8 atoms): 52 s on 16 vCPUs (AMD EPYC).", "melt, quench and vibrations of the glass with PET-MAD, 6 runs (116 atoms): 2,317 to 2,415 s each on 4 vCPUs (AMD EPYC).", "r²SCAN relaxation of the glass in our DFT code, 6 runs (116 atoms): 118 to 211 s each on 16 vCPUs (AMD EPYC, Intel Xeon).", "levels of the glass in our DFT code, once with HSE06 and twice with dielectric-dependent PBE0, 6 runs (116 atoms): 167 to 314 s each on 16 vCPUs (AMD EPYC, Intel Xeon).", "melt and quench of the insulator on the channel with PET-MAD, 10 runs (281 atoms): 688 to 1,924 s each on 16 vCPUs (AMD EPYC, Intel Xeon).", "r²SCAN relaxation of the stack in our DFT code, 10 runs (281 atoms): 250 to 526 s each on 16 vCPUs (AMD EPYC, Intel Xeon)."]}